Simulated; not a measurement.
{"formula": "C10H10S8", "space_group": "P-1", "property": "spin–orbit splittings at the band edges", "method": {"name": "r²SCAN with spin–orbit coupling", "program": "dft", "known_error": "In our tests on 11 semiconductors with no atom heavier than tellurium, r²SCAN's split-off energies were typically 5% under the measured ones (in Carrier and Wei, arXiv:cond-mat/0403409), while its gaps are usually too narrow, and its spin splittings have had only one test against measurement (Sakano et al., arXiv:1205.3005)."}, "notes": ["The bands, and so the gap, were made self-consistent with spin–orbit coupling, with no atom moved.", "The crystal has an inversion, which with time reversal keeps every level twofold, so no band's spins are split.", "Coordinates of k are in the reciprocal axes of the conventional cell."], "caution": "The crystal's structure or ground state is in some doubt; see the notes after the results.", "values": {"r²SCAN_gap_without_the_coupling_eV": 1.86, "r²SCAN_gap_with_the_coupling_eV": 1.86, "valence_top_at": "near k = (−0.27, 0.25, 0.46)", "conduction_bottom_at": "zone-boundary point k = (0, 0, 0.5)", "valence_spin_splitting_meV": 0, "valence_spin_splitting_coefficient_α_eV_Å": 0, "conduction_spin_splitting_meV": 0, "conduction_spin_splitting_coefficient_α_eV_Å": 0}, "structure": {"cell": {"a": 7.623, "b": 8.104, "c": 12.983, "alpha": 106.35, "beta": 98.98, "gamma": 98.73}, "sites": [["C", "2i", 0.0489, 0.3157, 0.3114], ["C", "2i", 0.0582, 0.0687, 0.9016], ["C", "2i", 0.0971, 0.7609, 0.6592], ["C", "2i", 0.1124, 0.296, 0.5381], ["C", "2i", 0.2285, 0.6696, 0.8233], ["C", "2i", 0.2816, 0.2811, 0.4923], ["C", "2i", 0.3319, 0.6843, 0.9216], ["C", "2i", 0.3438, 0.8366, 0.3177], ["C", "2i", 0.4026, 0.2386, 0.9104], ["C", "2i", 0.448, 0.6991, 0.1227], ["H", "2i", 0.0782, 0.9814, 0.1495], ["H", "2i", 0.0503, 0.1601, 0.9796], ["H", "2i", 0.0861, 0.4285, 0.5561], ["H", "2i", 0.1167, 0.9589, 0.913], ["H", "2i", 0.1277, 0.2601, 0.6135], ["H", "2i", 0.2026, 0.8118, 0.2751], ["H", "2i", 0.3088, 0.1494, 0.4801], ["H", "2i", 0.3461, 0.8269, 0.4], ["H", "2i", 0.3973, 0.377, 0.5495], ["H", "2i", 0.4161, 0.9657, 0.3215], ["S", "2i", 0.0046, 0.425, 0.2132], ["S", "2i", 0.0875, 0.856, 0.5545], ["S", "2i", 0.1868, 0.1811, 0.8271], ["S", "2i", 0.2445, 0.6174, 0.0234], ["S", "2i", 0.2774, 0.3304, 0.3625], ["S", "2i", 0.3114, 0.7385, 0.7203], ["S", "2i", 0.4321, 0.2378, 0.0467], ["S", "2i", 0.4559, 0.6673, 0.25]], "relaxed_in": "r²SCAN+rVV10", "starting_structure": "a measured one from the Crystallography Open Database"}, "ground_state": {"method": "r²SCAN+rVV10", "program": "dft", "energy_above_hull_meV_per_atom": 207, "magnetic_order": "none"}, "notes_on_the_results": {"notes": ["Without the coupling, neither edge is a threefold level that lies clear of the other bands, so no split-off energy is given.", "The remaining notes are on the crystal's structure and ground state.", "Its volume ends 6% smaller than in the measured structure from which it began. The calculation leaves out thermal and zero-point expansion.", "In our tests on crystals of molecules, so narrow a gap in r²SCAN+rVV10 was typically 25 to 40% narrower than HSE06's, which may itself be too narrow."]}, "run_times": {"this_property": ["r²SCAN single point, 2 runs (56 atoms): 18 s (18 k-points) and 46 s (72 k-points) on 16 vCPUs (Intel Xeon).", "r²SCAN single point with band energies, 2 runs (56 atoms, 18 k-points): 29 s (bands at 89 k-points) and 67 s (bands at 93 k-points) on 16 vCPUs (Intel Xeon).", "r²SCAN+SOC single point with band energies (56 atoms, 18 k-points, with a search for the band edges over many further k-points): 21 s on 16 vCPUs (AMD EPYC).", "Together these used 48 vCPU-minutes."]}}